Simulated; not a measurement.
{"series": "Pd in silicides, on a non-metal's site", "what_changes": "the host", "about": "These values are gathered from the members' own records, and the series may have further members that aren't given here. A pair of members is compared in the methods that have both. The methods disagree on it if two put it in opposite orders, each by more than any stated margin, and it's otherwise too close to tell if one is within that margin. Signs are counted likewise. A percentage is null where the mean size is within the margin. Agreement between methods doesn't show that they're right.", "quantities": [{"quantity": "the solution energy from the guest's element, with the replaced atom going to its own pure element, in eV", "methods_and_checks": [{"for": ["C49 TiSi₂ (Si site)", "TiSi (Si site)", "TiSi₂ (Si site)", "CoSi₂ (Si site)", "NiSi (Si site)", "NiSi₂ (Si site)", "Ni₂Si (Si site)", "Ni₃Si (Si site)", "ZrSi₂ (Si site)", "NbSi₂ (Si site)", "MoSi₂ (Si site)", "Mo₃Si (Si site)", "CsCl-type RuSi (Si site)", "RhSi (Si site)", "TaSi₂ (Si site)", "WSi₂ (Si site)", "IrSi (Si site)"], "about": "Calculated in the DFT code at 0 K, at r²SCAN's structures, which began from a learned potential's search. The other methods are single points. These solution energies haven't been checked against measurements."}, {"for": ["VSi₂ (Si site)", "CoSi (Si site)"], "about": "The other methods are single points. These solution energies haven't been checked against measurements."}], "members": [{"member": "C49 TiSi₂ (Si site)", "r²SCAN": -0.66, "PBEsol": -0.54, "RPBE": -0.68, "optB86b-vdW": -0.62}, {"member": "TiSi (Si site)", "r²SCAN": 1.19, "PBEsol": 1.29, "RPBE": 1.04, "optB86b-vdW": 1.15}, {"member": "TiSi₂ (Si site)", "r²SCAN": 1.15, "PBEsol": 1.3, "RPBE": 1.03, "optB86b-vdW": 1.08}, {"member": "VSi₂ (Si site)"}, {"member": "CoSi (Si site)"}, {"member": "CoSi₂ (Si site)", "r²SCAN": 1.35, "PBEsol": 1.41, "RPBE": 1.16, "optB86b-vdW": 1.2}, {"member": "NiSi (Si site)", "note": "Its own record lists a doubt.", "r²SCAN": 1.18, "PBEsol": 1.41, "RPBE": 1.02, "optB86b-vdW": 1.12}, {"member": "NiSi₂ (Si site)", "note": "Its own record lists a doubt.", "r²SCAN": -1.2, "PBEsol": -0.91, "RPBE": -0.75, "optB86b-vdW": -0.88}, {"member": "Ni₂Si (Si site)", "r²SCAN": 1.94, "PBEsol": 2.04, "RPBE": 1.68, "optB86b-vdW": 1.74}, {"member": "Ni₃Si (Si site)", "r²SCAN": 3.0, "PBEsol": 3.21, "RPBE": 2.74, "optB86b-vdW": 2.85}, {"member": "ZrSi₂ (Si site)", "r²SCAN": -0.65, "PBEsol": -0.52, "RPBE": -0.61, "optB86b-vdW": -0.57}, {"member": "NbSi₂ (Si site)", "r²SCAN": 1.13, "PBEsol": 1.18, "RPBE": 1.01, "optB86b-vdW": 1.0}, {"member": "MoSi₂ (Si site)", "note": "Its own record lists a doubt.", "r²SCAN": 2.31, "PBEsol": 2.19, "RPBE": 2.01, "optB86b-vdW": 2.0}, {"member": "Mo₃Si (Si site)", "r²SCAN": 1.54, "PBEsol": 1.53, "RPBE": 1.42, "optB86b-vdW": 1.35}, {"member": "CsCl-type RuSi (Si site)", "note": "Its own record lists a doubt.", "r²SCAN": 1.7, "PBEsol": 1.9, "RPBE": 1.69, "optB86b-vdW": 1.64}, {"member": "RhSi (Si site)", "r²SCAN": 3.04, "PBEsol": 3.1, "RPBE": 2.82, "optB86b-vdW": 2.88}, {"member": "TaSi₂ (Si site)", "r²SCAN": 0.72, "PBEsol": 0.76, "RPBE": 0.57, "optB86b-vdW": 0.59}, {"member": "WSi₂ (Si site)", "note": "Its own record lists a doubt.", "r²SCAN": 1.93, "PBEsol": 1.84, "RPBE": 1.63, "optB86b-vdW": 1.65}, {"member": "IrSi (Si site)", "r²SCAN": 3.06, "PBEsol": 3.01, "RPBE": 2.84, "optB86b-vdW": 2.87}]}, {"quantity": "the migration barrier of the guest and a vacancy as a pair, along the easiest direction, in eV", "methods_and_checks": [{"for": ["C49 TiSi₂ (Si site)", "TiSi₂ (Si site)", "CoSi₂ (Si site)", "NiSi (Si site)", "NiSi₂ (Si site)", "ZrSi₂ (Si site)", "NbSi₂ (Si site)", "MoSi₂ (Si site)", "CsCl-type RuSi (Si site)", "RhSi (Si site)", "TaSi₂ (Si site)", "WSi₂ (Si site)", "IrSi (Si site)"], "about": "Calculated in the DFT code at 0 K, at r²SCAN's structures, which began from a learned potential's search. The other methods are single points. In compounds, activation energies were on average 51% off the measured ones, and 9 of 10 were too high. That misses our mark for the values."}, {"for": ["VSi₂ (Si site)", "CoSi (Si site)"], "about": "The other methods are single points. In compounds, activation energies were on average 51% off the measured ones, and 9 of 10 were too high. That misses our mark for the values."}], "members": [{"member": "C49 TiSi₂ (Si site)", "r²SCAN": 1.17, "PBEsol": 1.14, "RPBE": 1.07, "optB86b-vdW": 1.04}, {"member": "TiSi₂ (Si site)", "note": "A host atom's hop limits the path, and atoms can take wrong sites well under its top. Cycles with two host atoms on wrong sites weren't tried, so the barrier is an upper bound. Its own record lists a doubt.", "r²SCAN": 1.14, "PBEsol": 1.15, "RPBE": 1.08, "optB86b-vdW": 1.05}, {"member": "VSi₂ (Si site)"}, {"member": "CoSi (Si site)"}, {"member": "CoSi₂ (Si site)", "note": "A host atom's hop limits the path, and atoms can take wrong sites well under its top. Cycles with two host atoms on wrong sites weren't tried, so the barrier is an upper bound. Its own record lists a doubt.", "r²SCAN": 1.81, "PBEsol": 1.81, "RPBE": 1.61, "optB86b-vdW": 1.56}, {"member": "NiSi (Si site)", "note": "A host atom's hop limits the path, and atoms can take wrong sites well under its top. Cycles with two host atoms on wrong sites weren't tried, so the barrier is an upper bound. Its own record lists a doubt.", "r²SCAN": 1.25, "PBEsol": 1.37, "RPBE": 1.17, "optB86b-vdW": 1.28}, {"member": "NiSi₂ (Si site)", "note": "Its own record lists a doubt.", "r²SCAN": 1.78, "PBEsol": 1.68, "RPBE": 1.32, "optB86b-vdW": 1.5}, {"member": "ZrSi₂ (Si site)", "r²SCAN": 1.41, "PBEsol": 1.46, "RPBE": 1.26, "optB86b-vdW": 1.34}, {"member": "NbSi₂ (Si site)", "r²SCAN": 1.07, "PBEsol": 0.92, "RPBE": 0.9, "optB86b-vdW": 0.84}, {"member": "MoSi₂ (Si site)", "note": "A host atom's hop limits the path, and atoms can take wrong sites well under its top. Cycles with two host atoms on wrong sites weren't tried, so the barrier is an upper bound. Its own record lists a doubt.", "r²SCAN": 1.08, "PBEsol": 0.85, "RPBE": 0.87, "optB86b-vdW": 0.82}, {"member": "CsCl-type RuSi (Si site)", "note": "Its own record lists a doubt.", "r²SCAN": 3.14, "PBEsol": 3.2, "RPBE": 2.76, "optB86b-vdW": 2.87}, {"member": "RhSi (Si site)", "r²SCAN": 0.65, "PBEsol": 0.6, "RPBE": 0.62, "optB86b-vdW": 0.6}, {"member": "TaSi₂ (Si site)", "r²SCAN": 0.82, "PBEsol": 0.72, "RPBE": 0.68, "optB86b-vdW": 0.66}, {"member": "WSi₂ (Si site)", "note": "Its own record lists a doubt.", "r²SCAN": 0.61, "PBEsol": 0.51, "RPBE": 0.48, "optB86b-vdW": 0.45}, {"member": "IrSi (Si site)", "note": "A host atom's hop limits the path, and atoms can take wrong sites well under its top. Cycles with two host atoms on wrong sites weren't tried, so the barrier is an upper bound. Its own record lists a doubt.", "r²SCAN": 0.81, "PBEsol": 0.76, "RPBE": 0.75, "optB86b-vdW": 0.77}]}, {"quantity": "the activation energy at a fixed concentration of vacancies, in eV", "methods_and_checks": [{"for": ["C49 TiSi₂ (Si site)", "TiSi₂ (Si site)", "CoSi₂ (Si site)", "NiSi (Si site)", "NiSi₂ (Si site)", "ZrSi₂ (Si site)", "NbSi₂ (Si site)", "MoSi₂ (Si site)", "CsCl-type RuSi (Si site)", "RhSi (Si site)", "TaSi₂ (Si site)", "WSi₂ (Si site)", "IrSi (Si site)"], "about": "Calculated in the DFT code at 0 K, at r²SCAN's structures, which began from a learned potential's search. The other methods are single points. In compounds, activation energies were on average 51% off the measured ones, and 9 of 10 were too high. That misses our mark for the values."}, {"for": ["VSi₂ (Si site)", "CoSi (Si site)"], "about": "The other methods are single points. In compounds, activation energies were on average 51% off the measured ones, and 9 of 10 were too high. That misses our mark for the values."}], "members": [{"member": "C49 TiSi₂ (Si site)", "r²SCAN": 1.41, "PBEsol": 1.34, "RPBE": 1.26, "optB86b-vdW": 1.24}, {"member": "TiSi₂ (Si site)", "note": "A host atom's hop limits the path, and atoms can take wrong sites well under its top. Cycles with two host atoms on wrong sites weren't tried, so the barrier is an upper bound. Its own record lists a doubt.", "r²SCAN": 0.35, "PBEsol": 0.39, "RPBE": 0.36, "optB86b-vdW": 0.34}, {"member": "VSi₂ (Si site)"}, {"member": "CoSi (Si site)"}, {"member": "CoSi₂ (Si site)", "note": "A host atom's hop limits the path, and atoms can take wrong sites well under its top. Cycles with two host atoms on wrong sites weren't tried, so the barrier is an upper bound. Its own record lists a doubt.", "r²SCAN": 0.91, "PBEsol": 0.93, "RPBE": 0.82, "optB86b-vdW": 0.88}, {"member": "NiSi (Si site)", "note": "A host atom's hop limits the path, and atoms can take wrong sites well under its top. Cycles with two host atoms on wrong sites weren't tried, so the barrier is an upper bound. Its own record lists a doubt.", "r²SCAN": 1.28, "PBEsol": 1.27, "RPBE": 1.23, "optB86b-vdW": 1.29}, {"member": "NiSi₂ (Si site)", "note": "Its own record lists a doubt.", "r²SCAN": 2.03, "PBEsol": 1.99, "RPBE": 1.61, "optB86b-vdW": 1.81}, {"member": "ZrSi₂ (Si site)", "r²SCAN": 1.68, "PBEsol": 1.71, "RPBE": 1.49, "optB86b-vdW": 1.57}, {"member": "NbSi₂ (Si site)", "r²SCAN": 0.64, "PBEsol": 0.65, "RPBE": 0.59, "optB86b-vdW": 0.58}, {"member": "MoSi₂ (Si site)", "note": "A host atom's hop limits the path, and atoms can take wrong sites well under its top. Cycles with two host atoms on wrong sites weren't tried, so the barrier is an upper bound. Its own record lists a doubt.", "r²SCAN": 0.89, "PBEsol": 0.83, "RPBE": 0.78, "optB86b-vdW": 0.77}, {"member": "CsCl-type RuSi (Si site)", "note": "Its own record lists a doubt.", "r²SCAN": 3.34, "PBEsol": 3.35, "RPBE": 2.88, "optB86b-vdW": 2.98}, {"member": "RhSi (Si site)", "r²SCAN": 0.2, "PBEsol": 0.27, "RPBE": 0.19, "optB86b-vdW": 0.23}, {"member": "TaSi₂ (Si site)", "r²SCAN": 0.82, "PBEsol": 0.8, "RPBE": 0.74, "optB86b-vdW": 0.73}, {"member": "WSi₂ (Si site)", "note": "Its own record lists a doubt.", "r²SCAN": 0.93, "PBEsol": 0.79, "RPBE": 0.74, "optB86b-vdW": 0.73}, {"member": "IrSi (Si site)", "note": "A host atom's hop limits the path, and atoms can take wrong sites well under its top. Cycles with two host atoms on wrong sites weren't tried, so the barrier is an upper bound. Its own record lists a doubt.", "r²SCAN": 0.31, "PBEsol": 0.43, "RPBE": 0.27, "optB86b-vdW": 0.34}]}, {"quantity": "the binding energy of the lowest pair of the guest and a vacancy, positive where they attract, in eV", "methods_and_checks": [{"for": ["C49 TiSi₂ (Si site)", "TiSi₂ (Si site)", "CoSi₂ (Si site)", "NiSi (Si site)", "NiSi₂ (Si site)", "ZrSi₂ (Si site)", "NbSi₂ (Si site)", "MoSi₂ (Si site)", "CsCl-type RuSi (Si site)", "RhSi (Si site)", "TaSi₂ (Si site)", "WSi₂ (Si site)", "IrSi (Si site)"], "about": "Calculated in the DFT code at 0 K, at r²SCAN's structures, which began from a learned potential's search. The other methods are single points. In compounds, activation energies were on average 51% off the measured ones, and 9 of 10 were too high. That misses our mark for the values."}, {"for": ["VSi₂ (Si site)", "CoSi (Si site)"], "about": "The other methods are single points. In compounds, activation energies were on average 51% off the measured ones, and 9 of 10 were too high. That misses our mark for the values."}], "members": [{"member": "C49 TiSi₂ (Si site)", "r²SCAN": -0.24, "PBEsol": -0.21, "RPBE": -0.19, "optB86b-vdW": -0.2}, {"member": "TiSi₂ (Si site)", "note": "A host atom's hop limits the path, and atoms can take wrong sites well under its top. Cycles with two host atoms on wrong sites weren't tried, so the barrier is an upper bound. Its own record lists a doubt.", "r²SCAN": 0.79, "PBEsol": 0.76, "RPBE": 0.72, "optB86b-vdW": 0.7}, {"member": "VSi₂ (Si site)"}, {"member": "CoSi (Si site)"}, {"member": "CoSi₂ (Si site)", "note": "A host atom's hop limits the path, and atoms can take wrong sites well under its top. Cycles with two host atoms on wrong sites weren't tried, so the barrier is an upper bound. Its own record lists a doubt.", "r²SCAN": 0.9, "PBEsol": 0.87, "RPBE": 0.79, "optB86b-vdW": 0.68}, {"member": "NiSi (Si site)", "note": "A host atom's hop limits the path, and atoms can take wrong sites well under its top. Cycles with two host atoms on wrong sites weren't tried, so the barrier is an upper bound. Its own record lists a doubt.", "r²SCAN": -0.03, "PBEsol": 0.1, "RPBE": -0.06, "optB86b-vdW": -0.01}, {"member": "NiSi₂ (Si site)", "note": "Its own record lists a doubt.", "r²SCAN": -0.25, "PBEsol": -0.31, "RPBE": -0.29, "optB86b-vdW": -0.32}, {"member": "ZrSi₂ (Si site)", "r²SCAN": -0.26, "PBEsol": -0.25, "RPBE": -0.22, "optB86b-vdW": -0.23}, {"member": "NbSi₂ (Si site)", "r²SCAN": 0.44, "PBEsol": 0.26, "RPBE": 0.32, "optB86b-vdW": 0.26}, {"member": "MoSi₂ (Si site)", "note": "A host atom's hop limits the path, and atoms can take wrong sites well under its top. Cycles with two host atoms on wrong sites weren't tried, so the barrier is an upper bound. Its own record lists a doubt.", "r²SCAN": 0.19, "PBEsol": 0.02, "RPBE": 0.09, "optB86b-vdW": 0.05}, {"member": "CsCl-type RuSi (Si site)", "note": "Its own record lists a doubt.", "r²SCAN": -0.2, "PBEsol": -0.15, "RPBE": -0.11, "optB86b-vdW": -0.11}, {"member": "RhSi (Si site)", "r²SCAN": 0.46, "PBEsol": 0.33, "RPBE": 0.42, "optB86b-vdW": 0.37}, {"member": "TaSi₂ (Si site)", "r²SCAN": 0.0, "PBEsol": -0.08, "RPBE": -0.05, "optB86b-vdW": -0.07}, {"member": "WSi₂ (Si site)", "note": "Its own record lists a doubt.", "r²SCAN": -0.32, "PBEsol": -0.28, "RPBE": -0.26, "optB86b-vdW": -0.28}, {"member": "IrSi (Si site)", "note": "A host atom's hop limits the path, and atoms can take wrong sites well under its top. Cycles with two host atoms on wrong sites weren't tried, so the barrier is an upper bound. Its own record lists a doubt.", "r²SCAN": 0.51, "PBEsol": 0.33, "RPBE": 0.48, "optB86b-vdW": 0.43}]}]}